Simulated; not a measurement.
{"series": "Scattering at the faces of Ru (hcp), with an ordered layer of H, with one on each of the face's smallest repeats", "what_changes": "the face", "about": "These values are gathered from the members' own records, and the series may have further members that aren't given here. A pair of members is compared in the methods that have both. The methods disagree on it if two put it in opposite orders, each by more than any stated margin, and it's otherwise too close to tell if one is within that margin. Signs are counted likewise. A percentage is null where the mean size is within the margin. Agreement between methods doesn't show that they're right.", "quantities": [{"quantity": "drift_lost", "methods_and_checks": ["Plane-wave PAW DFT in the DFT code gave the probabilities with which the face reflects each Bloch state at the Fermi level of a half-infinite crystal into each other one. Boltzmann's equation then gave what that costs a current along the face, with the crystal's own band velocities and one mean free path for all states. Nothing is fitted. Structures were relaxed in r²SCAN (with rVV10 under a sheet), in cells about 1 nm wide, but for steps and ordered layers. A learned potential first relaxed any defects and roughness, and annealed or melted any cover that was laid at random, which may have ordered. All methods share those structures. Faces and their endings were chosen by their geometry, and not by their energies. drift_lost is 0 for a face that keeps every electron's velocity along it, and 1 for a diffuse one, and it passes 1 where electrons are turned back. One minus it is the specularity that gives a thick film the same resistivity under Fuchs' boundary condition on this crystal's own Fermi surface. That isn't the one that the free-electron formula would fit, nor the share that keeps its wavevector. The added resistivity times the thickness is for one such face on a film that is much thicker than the mean free path, and doesn't depend on that path. Both are means over the current's directions in the face, unless one is named. A point defect's cross-section is the rise in drift_lost over the flat bare face's, times the area for each defect. The atoms are frozen. Left out are roughness on scales beyond the cell, any conduction by surface states or by a covering layer itself, collisions while an electron lingers at the face, and a thin film's own quantised bands. This method missed its lab check. The main method differed from 14 measured rises in resistivity of thin single-crystal films, of 6 elemental metals, by a factor of 1.8 on average (all too low), with a guessed roughness or cover and the other face diffuse. In the one magnet it was over fourfold too low. It differed from 12 measured effects of covering or roughening a face by a factor of 2.0 on average, and on differences between one metal's covers did hardly better than predicting none. Nearly all of those measurements are from one laboratory. No compound has a firm check. Earlier calculations of scattering at faces missed too. For adsorbates in eight small cells, a cutoff of 570 eV, a thicker slab and a denser self-consistent mesh each moved drift_lost by at most 1.5%, four times the summed k-points by at most 3% (but one bare face's by 7%), and a deeper and finer relaxation by at most 6%. Cells 1.5 times as wide moved it by at most 3% for four rough faces and by +13% for an oxidised one, and raised four lone adsorbates' cross-sections by 0 to 23%. A smearing of 0.2 eV can itself change a face's reflections. Quantum wave packets, in tight-binding models fitted to DFT, were run on wide unrelaxed films 4 to 10 nm thick, with a lifetime of 15 fs. Their rise over the bulk's resistivity was the following multiple of this model's for the same finite film: 1.07 to 1.4 for rough Cu(111) and Cu(100), 1.4 to 1.6 for rough Rh(111), 1.6 to 2.4 for rough Mo(100), 0.8 to 0.9 for flat Cu(111), 1.2 to 1.3 for flat Rh(111), and 1.6 to 1.9 for flat Mo(100). On flat Cu(100) they gave a rise of 2 to 4%, where this model gives under 0.5%."], "members": [{"member": "Ru(0001)", "note": "It has one in each 6.3 Å². The layer's amount and order were imposed, and its stability wasn't tested. The layer was given the face's own period, so it can change no wavevector along it, as one with a moiré or with disorder could.", "r²SCAN": 0.018, "PBEsol": 0.018, "LAK": 0.018}, {"member": "Ru(10-10), ending in Ru that lies 0.78 Å above the next layer", "note": "It has one in each 11.5 Å². The layer's amount and order were imposed, and its stability wasn't tested. The layer was given the face's own period, so it can change no wavevector along it, as one with a moiré or with disorder could.", "r²SCAN": 0.356, "PBEsol": 0.344, "LAK": 0.366}], "agreement": {"margin": 0.02, "all methods": {"on_each_member's_sign": {"agree": 1, "disagree": 0, "too_close_to_tell": 1}, "on_each_pair's_order": {"agree": 1, "disagree": 0}}, "PBEsol against r²SCAN": {"on_each_member's_sign": {"agree": 1, "disagree": 0, "too_close_to_tell": 1}, "on_each_pair's_order": {"agree": 1, "disagree": 0}, "mean_difference": -0.006, "mean_absolute_difference_as_percent_of_the_mean_size": 3.2, "mean_absolute_difference_in_changes_between_members_as_percent_of_their_mean_size": 3.6}, "LAK against r²SCAN": {"on_each_member's_sign": {"agree": 1, "disagree": 0, "too_close_to_tell": 1}, "on_each_pair's_order": {"agree": 1, "disagree": 0}, "mean_difference": 0.005, "mean_absolute_difference_as_percent_of_the_mean_size": 2.7, "mean_absolute_difference_in_changes_between_members_as_percent_of_their_mean_size": 3.0}}}, {"quantity": "one face's added resistivity times the film's thickness, in µΩ cm nm", "methods_and_checks": ["Plane-wave PAW DFT in the DFT code gave the probabilities with which the face reflects each Bloch state at the Fermi level of a half-infinite crystal into each other one. Boltzmann's equation then gave what that costs a current along the face, with the crystal's own band velocities and one mean free path for all states. Nothing is fitted. Structures were relaxed in r²SCAN (with rVV10 under a sheet), in cells about 1 nm wide, but for steps and ordered layers. A learned potential first relaxed any defects and roughness, and annealed or melted any cover that was laid at random, which may have ordered. All methods share those structures. Faces and their endings were chosen by their geometry, and not by their energies. drift_lost is 0 for a face that keeps every electron's velocity along it, and 1 for a diffuse one, and it passes 1 where electrons are turned back. One minus it is the specularity that gives a thick film the same resistivity under Fuchs' boundary condition on this crystal's own Fermi surface. That isn't the one that the free-electron formula would fit, nor the share that keeps its wavevector. The added resistivity times the thickness is for one such face on a film that is much thicker than the mean free path, and doesn't depend on that path. Both are means over the current's directions in the face, unless one is named. A point defect's cross-section is the rise in drift_lost over the flat bare face's, times the area for each defect. The atoms are frozen. Left out are roughness on scales beyond the cell, any conduction by surface states or by a covering layer itself, collisions while an electron lingers at the face, and a thin film's own quantised bands. This method missed its lab check. The main method differed from 14 measured rises in resistivity of thin single-crystal films, of 6 elemental metals, by a factor of 1.8 on average (all too low), with a guessed roughness or cover and the other face diffuse. In the one magnet it was over fourfold too low. It differed from 12 measured effects of covering or roughening a face by a factor of 2.0 on average, and on differences between one metal's covers did hardly better than predicting none. Nearly all of those measurements are from one laboratory. No compound has a firm check. Earlier calculations of scattering at faces missed too. For adsorbates in eight small cells, a cutoff of 570 eV, a thicker slab and a denser self-consistent mesh each moved drift_lost by at most 1.5%, four times the summed k-points by at most 3% (but one bare face's by 7%), and a deeper and finer relaxation by at most 6%. Cells 1.5 times as wide moved it by at most 3% for four rough faces and by +13% for an oxidised one, and raised four lone adsorbates' cross-sections by 0 to 23%. A smearing of 0.2 eV can itself change a face's reflections. Quantum wave packets, in tight-binding models fitted to DFT, were run on wide unrelaxed films 4 to 10 nm thick, with a lifetime of 15 fs. Their rise over the bulk's resistivity was the following multiple of this model's for the same finite film: 1.07 to 1.4 for rough Cu(111) and Cu(100), 1.4 to 1.6 for rough Rh(111), 1.6 to 2.4 for rough Mo(100), 0.8 to 0.9 for flat Cu(111), 1.2 to 1.3 for flat Rh(111), and 1.6 to 1.9 for flat Mo(100). On flat Cu(100) they gave a rise of 2 to 4%, where this model gives under 0.5%."], "members": [{"member": "Ru(0001)", "note": "It has one in each 6.3 Å². The layer's amount and order were imposed, and its stability wasn't tested. The layer was given the face's own period, so it can change no wavevector along it, as one with a moiré or with disorder could.", "r²SCAN": 0.13, "PBEsol": 0.13, "LAK": 0.13}, {"member": "Ru(10-10), ending in Ru that lies 0.78 Å above the next layer", "note": "It has one in each 11.5 Å². The layer's amount and order were imposed, and its stability wasn't tested. The layer was given the face's own period, so it can change no wavevector along it, as one with a moiré or with disorder could.", "r²SCAN": 2.41, "PBEsol": 2.34, "LAK": 2.47}], "agreement": {"margin": 0.3, "all methods": {"on_each_member's_sign": {"agree": 1, "disagree": 0, "too_close_to_tell": 1}, "on_each_pair's_order": {"agree": 1, "disagree": 0}}, "PBEsol against r²SCAN": {"on_each_member's_sign": {"agree": 1, "disagree": 0, "too_close_to_tell": 1}, "on_each_pair's_order": {"agree": 1, "disagree": 0}, "mean_difference": -0.035, "mean_absolute_difference_as_percent_of_the_mean_size": 2.8, "mean_absolute_difference_in_changes_between_members_as_percent_of_their_mean_size": 3.1}, "LAK against r²SCAN": {"on_each_member's_sign": {"agree": 1, "disagree": 0, "too_close_to_tell": 1}, "on_each_pair's_order": {"agree": 1, "disagree": 0}, "mean_difference": 0.03, "mean_absolute_difference_as_percent_of_the_mean_size": 2.4, "mean_absolute_difference_in_changes_between_members_as_percent_of_their_mean_size": 2.6}}}]}